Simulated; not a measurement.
{"formula": "SrCo3(CO3)4", "space_group": "R3", "property": "infrared spectrum", "method": {"name": "r²SCAN+U (U = 2.3 eV on Co), from the harmonic vibrations at Γ and the Born charges, with those charges from Berry phases, and with the electronic permittivity in HSE06", "program": "dft", "known_error": "In our tests of r²SCAN on 200 measured infrared and Raman lines of 41 crystals, half of the frequencies were within 1.6% and nine in ten within 7%, soft ones worst, but no intensity was compared with a measurement; none of those tests was on a magnet."}, "notes": ["In our tests HSE06's electronic permittivity was 5% below the measured one in MnO, and 7 to 25% below PBEsol+U's in four oxides.", "By symmetry, the optical modes are 19A + 19E, seen in both Raman and infrared spectra.", "Only a few kinds of bond are examined in naming a mode's motion, so it may also stretch others.", "The magnetic order has less symmetry than the atoms, and the modes are averaged over its domains, so any splitting that it causes is left out.", "The lines are at their harmonic, transverse frequencies. Stability away from Γ wasn't calculated. Intensities are areas, averaged over directions and for a mole of the formula as it's written. A relative one has the largest as 100. Brackets give the direction of the field that is absorbed. Only the main shares of the kinetic energy are given.", "The remaining notes are on the crystal's structure and ground state.", "In our tests on oxides, the gap in r²SCAN with a U missed measured ones by 0.5 eV on average, and was about as often too wide as too narrow.", "r²SCAN+U can choose the wrong magnetic order, or give one to a crystal that really has none.", "With a U, an order of the d orbitals can distort a crystal far more than it really does."], "caution": "Some of these results are doubtful; see the notes after them.", "structure": {"cell": {"a": 9.615, "c": 7.966}, "sites": [["Sr", "3a", 0, 0, 0], ["Co", "9b", 0.0016, 0.5451, 0.0021], ["C", "3a", 0, 0, 0.5004], ["C", "9b", 0.0005, 0.4533, 0.502], ["O", "9b", 0.0017, 0.589, 0.5048], ["O", "9b", 0.0098, 0.21, 0.1881], ["O", "9b", 0.1329, 0.4552, 0.4801], ["O", "9b", 0.1359, 0.1321, 0.5001]], "relaxed_in": "r²SCAN+U (U = 2.3 eV on Co)", "starting_structure": "a calculated one from the Alexandria database"}, "values": {"infrared_active_lines": 38, "strongest_line_cm-1": 1392, "its_intensity_km_per_mol": 8661, "total_intensity_km_per_mol": 16236, "highest_polar_longitudinal_frequency_cm-1": 1609, "lines": [{"frequency_cm-1": 24, "symmetry": "A (∥ c)", "relative_intensity": 0, "raman_active": true, "kinetic_energy": "O 49%, Sr 39%"}, {"frequency_cm-1": 76, "symmetry": "E (⊥ c)", "relative_intensity": 0, "raman_active": true, "kinetic_energy": "Sr 48%, O 35%, Co 15%"}, {"frequency_cm-1": 121, "symmetry": "E (⊥ c)", "relative_intensity": 0, "raman_active": true, "kinetic_energy": "Co 50%, O 41%"}, {"frequency_cm-1": 123, "symmetry": "A (∥ c)", "relative_intensity": 0, "raman_active": true, "kinetic_energy": "Co 54%, O 37%"}, {"frequency_cm-1": 141, "symmetry": "A (∥ c)", "relative_intensity": 0, "raman_active": true, "kinetic_energy": "O 51%, Co 41%"}, {"frequency_cm-1": 147, "symmetry": "E (⊥ c)", "relative_intensity": 0, "raman_active": true, "kinetic_energy": "O 62%, Co 26%"}, {"frequency_cm-1": 147, "symmetry": "A (∥ c)", "relative_intensity": 0, "raman_active": true, "kinetic_energy": "O 69%, Co 23%"}, {"frequency_cm-1": 174, "symmetry": "A (∥ c)", "relative_intensity": 0, "raman_active": true, "kinetic_energy": "O 67%, Co 17%"}, {"frequency_cm-1": 187, "symmetry": "E (⊥ c)", "relative_intensity": 4, "raman_active": true, "kinetic_energy": "O 45%, Co 44%"}, {"frequency_cm-1": 194, "symmetry": "E (⊥ c)", "relative_intensity": 2, "raman_active": true, "kinetic_energy": "O 51%, Co 40%"}, {"frequency_cm-1": 203, "symmetry": "A (∥ c)", "relative_intensity": 0, "raman_active": true, "kinetic_energy": "O 48%, Co 39%"}, {"frequency_cm-1": 217, "symmetry": "E (⊥ c)", "relative_intensity": 3, "raman_active": true, "kinetic_energy": "O 65%, Co 30%"}, {"frequency_cm-1": 234, "symmetry": "A (∥ c)", "relative_intensity": 0, "raman_active": true, "kinetic_energy": "O 62%, Co 35%"}, {"frequency_cm-1": 252, "symmetry": "E (⊥ c)", "relative_intensity": 4, "raman_active": true, "kinetic_energy": "O 80%", "motion": "shifts CO₃ groups"}, {"frequency_cm-1": 284, "symmetry": "A (∥ c)", "relative_intensity": 0, "raman_active": true, "kinetic_energy": "O 71%", "motion": "stretches Co–O"}, {"frequency_cm-1": 290, "symmetry": "E (⊥ c)", "relative_intensity": 0, "raman_active": true, "kinetic_energy": "O 78%", "motion": "stretches Co–O"}, {"frequency_cm-1": 297, "symmetry": "A (∥ c)", "relative_intensity": 1, "raman_active": true, "kinetic_energy": "O 75%", "motion": "stretches Co–O"}, {"frequency_cm-1": 319, "symmetry": "E (⊥ c)", "relative_intensity": 8, "raman_active": true, "kinetic_energy": "O 81%", "motion": "turns CO₃ groups"}, {"frequency_cm-1": 333, "symmetry": "A (∥ c)", "relative_intensity": 4, "raman_active": true, "kinetic_energy": "O 64%, Co 23%", "motion": "stretches Co–O"}, {"frequency_cm-1": 343, "symmetry": "E (⊥ c)", "relative_intensity": 0, "raman_active": true, "kinetic_energy": "O 76%", "motion": "stretches Co–O"}, {"frequency_cm-1": 357, "symmetry": "E (⊥ c)", "relative_intensity": 3, "raman_active": true, "kinetic_energy": "O 70%, Co 21%", "motion": "stretches Co–O"}, {"frequency_cm-1": 384, "symmetry": "A (∥ c)", "relative_intensity": 0, "raman_active": true, "kinetic_energy": "O 85%", "motion": "turns CO₃ groups"}, {"frequency_cm-1": 687, "symmetry": "E (⊥ c)", "relative_intensity": 0, "raman_active": true, "kinetic_energy": "O 93%", "motion": "bends CO₃ groups"}, {"frequency_cm-1": 704, "symmetry": "E (⊥ c)", "relative_intensity": 0, "raman_active": true, "kinetic_energy": "O 92%", "motion": "bends CO₃ groups"}, {"frequency_cm-1": 706, "symmetry": "A (∥ c)", "relative_intensity": 0, "raman_active": true, "kinetic_energy": "O 93%", "motion": "bends CO₃ groups"}, {"frequency_cm-1": 720, "symmetry": "A (∥ c)", "relative_intensity": 0, "raman_active": true, "kinetic_energy": "O 91%", "motion": "bends CO₃ groups"}, {"frequency_cm-1": 735, "symmetry": "E (⊥ c)", "relative_intensity": 0, "raman_active": true, "kinetic_energy": "O 90%", "motion": "bends CO₃ groups"}, {"frequency_cm-1": 836, "symmetry": "A (∥ c)", "relative_intensity": 3, "raman_active": true, "kinetic_energy": "C 78%, O 22%", "motion": "bends CO₃ groups"}, {"frequency_cm-1": 850, "symmetry": "E (⊥ c)", "relative_intensity": 0, "raman_active": true, "kinetic_energy": "C 76%, O 24%", "motion": "bends CO₃ groups"}, {"frequency_cm-1": 861, "symmetry": "A (∥ c)", "relative_intensity": 0, "raman_active": true, "kinetic_energy": "C 76%, O 24%", "motion": "bends CO₃ groups"}, {"frequency_cm-1": 1089, "symmetry": "A (∥ c)", "relative_intensity": 0, "raman_active": true, "kinetic_energy": "O 100%", "motion": "stretches C–O symmetrically"}, {"frequency_cm-1": 1106, "symmetry": "E (⊥ c)", "relative_intensity": 1, "raman_active": true, "kinetic_energy": "O 99%", "motion": "stretches C–O symmetrically"}, {"frequency_cm-1": 1116, "symmetry": "A (∥ c)", "relative_intensity": 0, "raman_active": true, "kinetic_energy": "O 100%", "motion": "stretches C–O symmetrically"}, {"frequency_cm-1": 1392, "symmetry": "E (⊥ c)", "relative_intensity": 100, "raman_active": true, "kinetic_energy": "C 73%, O 27%", "motion": "stretches C–O antisymmetrically"}, {"frequency_cm-1": 1406, "symmetry": "E (⊥ c)", "relative_intensity": 3, "raman_active": true, "kinetic_energy": "C 73%, O 27%", "motion": "stretches C–O antisymmetrically"}, {"frequency_cm-1": 1418, "symmetry": "A (∥ c)", "relative_intensity": 0, "raman_active": true, "kinetic_energy": "C 73%, O 26%", "motion": "stretches C–O antisymmetrically"}, {"frequency_cm-1": 1482, "symmetry": "A (∥ c)", "relative_intensity": 2, "raman_active": true, "kinetic_energy": "C 73%, O 27%", "motion": "stretches C–O antisymmetrically"}, {"frequency_cm-1": 1509, "symmetry": "E (⊥ c)", "relative_intensity": 45, "raman_active": true, "kinetic_energy": "C 73%, O 27%", "motion": "stretches C–O antisymmetrically"}]}, "ground_state": {"method": "r²SCAN+U", "program": "dft", "energy_above_hull_meV_per_atom": 34, "magnetic_order": "ferrimagnetic", "kind_of_order_is_decided_in_this_method": false}, "notes_on_the_results": {"notes": ["The Born charges, as means over directions and each element's atoms, are 2.50 for Sr, 2.44 for Co, 2.41 for C and −1.62 for O. A line's dipole needn't follow from the mean Born charges, since their principal values run from 0.23 to 3.62 for C and from −2.96 to −0.73 for O.", "The polar mode at 24 cm⁻¹ is so soft that a small error in the forces would move it far.", "The lowest vibration at Γ, at 24 cm⁻¹, is too near zero to tell whether the crystal would distort.", "The remaining notes are on the crystal's structure and ground state.", "The crystal's structure is within 0.1 Å of space group R32.", "The crystal's relaxation began in space group R32 with 20 atoms in the primitive cell, and didn't keep that symmetry.", "The magnetic order is undecided, since the lowest states are too close to rank with confidence.", "The gap depends on the order: in r²SCAN+U and on the same k-points, another state, with opposed spins and no net moment, has a gap that is 0.12 eV wider."]}, "run_times": {"this_property": ["r²SCAN+U finite-difference Γ-point phonons with their ground state (20 atoms, 48 k-points, spin-polarised): 2.4 h on 16 vCPUs (Intel Xeon).", "r²SCAN+U single point with Berry-phase polarisation, 121 runs (20 atoms, 4×4×4 k-mesh, spin-polarised): 10 to 52 s each on 16 vCPUs, summing to 52 min.", "HSE06 single point (20 atoms, 18 k-points, spin-polarised): 8.9 min on 16 vCPUs (Intel Xeon).", "HSE06 DFPT permittivity and Born charges with their ground state (20 atoms, 18 k-points, further k-points of its own for the field's response, spin-polarised): 13 min on 16 vCPUs (Intel Xeon).", "Together these used 58 vCPU-hours."]}}